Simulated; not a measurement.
{"material": "amorphous In₇₈Ga₁₇Sn₅ oxide", "family": "amorphous oxide semiconductors", "design": {"base": "In", "second": "Sn", "second_percent": 5, "third": "Ga", "third_percent": 17, "fourth": null, "fourth_percent": 0}, "nominal_atomic_percent": {"Ga": 6.73, "In": 30.89, "O": 60.4, "Sn": 1.98}, "method": "One cell of this glass, which learned potentials quenched from the melt and DFT then relaxed. One cell's values scatter about the glass's. Springs kept the hot anions from pairing. So fast a quench leaves more disorder than a real glass has, and the composition may really crystallise or unmix. VASP then calculated the cells in r²SCAN+rVV10 at one k-point, without spin. A cell counts as relaxed if no force is over 0.15 eV/Å. A learned potential proposes how the ions follow a strain or a field, and directions in which it slides are pinned. That can leave one cell's modulus a fifth too high. The moduli are Voigt's averages, an upper bound. Neighbours are counted within 1.32 times the cation's usual distance to its three nearest anions, and their means are over the cations. The mean bond length averages each kind of bond's median. The formation energy is from the elements' crystals and molecules, whose runs had their own cutoff and k-meshes, with no correction. The electrons' responses are plain r²SCAN's. ε∞ is from our DFT code, by perturbation theory on a 3×3×3 mesh, with the cells as VASP had relaxed them. The ions' part of κ is VASP's, with Born charges from a finite field at one k-point. The spectrum is VASP's, of independent electrons on a 3×3×3 mesh, with the empty bands raised by HSE06's shift. Tauc's line is fitted where α is 30,000 to 200,000 per cm, and no gap is given where it ends well below the cells' lowest transitions. The index is at 633 nm, from our DFT code's ε∞, with that spectrum's dispersion.", "check_against_measurements": {"summary": "Against measurements on dense films and bulk glasses of oxides and oxynitrides, this method's mean error, and its root-mean-square error in a change, were: density 1% low and 5% (45 cases); Young's modulus 18% low and 21% (29 cases); index 1% high and 3% (34 cases); dielectric constant κ 3% low and 37% (76 cases); Tauc gap 13% low and 23% (31 cases, and 1 with no value). Over amorphous materials of all sorts, they were 1% high and 2% for 50 bond lengths, and 1% high and 13% for 53 coordination numbers. No formation energy or thermal conductivity was compared. Those cases had ε∞ from VASP's finite field at one k-point, so the index and κ with our DFT code's ε∞ haven't been compared with measurements.", "properties": {"density": {"bar": "met", "least_change_taken_as_resolved": "12%"}, "Young's modulus": {"bar": "missed, with an error in a change of 21% (23% among films), against a bar of 11% and 64% for predicting no change", "least_change_taken_as_resolved": "26%"}, "refractive index": {"bar": "missed, with an error in a change of 4.1% among films, against a bar of 3.5% and 19% for predicting no change", "least_change_taken_as_resolved": "7%"}, "dielectric constant κ": {"bar": "missed, with an error in a change of 37% (45% among films), against a bar of 15% and 90% for predicting no change", "least_change_taken_as_resolved": "57%"}, "mean bond length": {"bar": "missed, with an error in a change of 2.7% among films, against a bar of 2% and 22% for predicting no change", "least_change_taken_as_resolved": "4%"}, "mean coordination number": {"bar": "missed, with an error in a change of 13% (15% among films), against a bar of 10% and 69% for predicting no change", "least_change_taken_as_resolved": "17%"}}}, "atoms_in_the_cell": {"Ga": 7, "In": 31, "O": 61, "Sn": 2}, "density_g_per_cm3": 6.734, "youngs_modulus_gpa": 108.616, "mean_coordination": 5.55, "mean_bond_length_angstrom": 2.122, "formation_energy_ev_per_atom": -1.836, "static_dielectric_constant": 15.561, "refractive_index": 2.151, "bulk_modulus_gpa": 120.145, "shear_modulus_gpa": 40.248, "electronic_dielectric_constant": 4.376, "hse06_gap_between_levels_at_gamma_ev": 2.44, "failures": [], "structure_from_the_learned_potential": {"cubic_cell_side_angstrom": 10.922, "positions_angstrom": {"Ga": [[1.261, 0.019, 2.761], [0.038, 2.624, 2.657], [8.246, 3.219, 4.616], [1.89, 0.402, 7.672], [5.315, 3.52, 5.352], [8.243, 3.969, 1.551], [5.859, 9.72, 2.132]], "In": [[6.193, 1.28, 10.405], [6.732, 0.198, 4.968], [4.752, 1.209, 7.534], [1.517, 7.822, 8.314], [2.339, 3.23, 5.684], [10.267, 4.633, 7.504], [8.782, 8.286, 2.8], [0.273, 5.497, 0.535], [8.496, 0.636, 2.273], [4.115, 1.82, 2.536], [3.768, 9.712, 4.672], [3.148, 8.025, 1.414], [2.819, 4.946, 2.8], [5.204, 4.489, 0.474], [3.583, 6.281, 5.682], [7.663, 6.239, 5.996], [0.367, 9.282, 0.192], [2.058, 4.551, 8.909], [4.825, 5.791, 8.313], [6.232, 8.858, 7.558], [9.262, 7.035, 9.535], [8.378, 9.889, 10.492], [2.422, 1.893, 10.922], [5.917, 7.608, 10.715], [3.747, 9.793, 9.587], [10.248, 1.967, 10.213], [0.696, 8.557, 4.892], [10.749, 5.357, 4.04], [8.047, 1.618, 7.649], [7.716, 4.142, 9.505], [9.56, 9.42, 7.132]], "O": [[9.349, 3.053, 8.622], [4.137, 4.278, 6.569], [10.085, 9.068, 9.222], [2.675, 8.011, 5.025], [5.578, 6.746, 6.594], [7.514, 8.3, 9.588], [1.121, 3.601, 7.358], [2.78, 6.268, 7.724], [6.984, 8.04, 1.597], [0.351, 5.945, 9.153], [0.683, 4.321, 2.325], [4.356, 1.253, 0.521], [0.114, 7.892, 6.799], [4.821, 7.974, 8.94], [4.908, 0.087, 3.349], [9.993, 9.95, 5.097], [7.552, 7.006, 4.026], [6.278, 5.623, 9.874], [1.707, 10.561, 4.524], [6.003, 1.895, 6.031], [0.644, 2.591, 4.571], [8.019, 8.052, 6.884], [6.935, 10.858, 0.93], [2.949, 1.333, 6.442], [9.235, 3.924, 3.216], [1.971, 6.355, 1.507], [9.532, 2.312, 1.273], [6.385, 2.53, 8.632], [0.112, 0.469, 7.234], [3.632, 3.602, 1.47], [7.795, 10.666, 6.871], [9.496, 9.836, 1.355], [2.148, 8.471, 10.279], [4.522, 5.675, 3.892], [2.538, 9.606, 7.782], [6.947, 4.327, 5.295], [9.512, 5.092, 5.658], [4.652, 9.281, 0.566], [4.741, 8.424, 3.103], [3.945, 4.356, 9.613], [6.94, 3.094, 0.338], [0.722, 0.488, 10.639], [9.129, 4.856, 0.146], [6.709, 4.948, 2.047], [3.933, 3.016, 4.203], [7.431, 1.822, 3.637], [10.477, 0.8, 3.172], [8.506, 5.629, 8.168], [10.507, 7.375, 3.574], [5.576, 10.716, 8.893], [1.581, 9.378, 1.957], [4.712, 6.49, 1.157], [9.108, 2.101, 5.84], [1.894, 1.623, 2.139], [7.469, 9.947, 3.389], [5.203, 10.08, 6.116], [8.462, 0.832, 9.675], [1.87, 5.177, 4.723], [1.019, 3.427, 10.447], [10.201, 7.382, 0.472], [3.034, 1.001, 9.061]], "Sn": [[10.7, 0.913, 5.285], [5.953, 6.652, 2.879]]}}, "structure_relaxed_by_dft": {"cubic_cell_side_angstrom": 10.906, "positions_angstrom": {"Ga": [[1.253, 0.021, 2.757], [0.045, 2.621, 2.647], [8.234, 3.221, 4.607], [1.889, 0.397, 7.649], [5.309, 3.528, 5.342], [8.231, 3.948, 1.553], [5.847, 9.706, 2.136]], "In": [[6.178, 1.278, 10.388], [6.726, 0.212, 4.959], [4.746, 1.206, 7.514], [1.52, 7.811, 8.296], [2.335, 3.22, 5.67], [10.26, 4.619, 7.489], [8.763, 8.295, 2.827], [0.27, 5.485, 0.517], [8.48, 0.643, 2.261], [4.126, 1.82, 2.531], [3.756, 9.71, 4.684], [3.145, 8.011, 1.419], [2.812, 4.94, 2.787], [5.198, 4.479, 0.478], [3.571, 6.28, 5.674], [7.664, 6.233, 6.006], [0.363, 9.261, 0.196], [2.065, 4.539, 8.888], [4.827, 5.793, 8.301], [6.23, 8.856, 7.551], [9.244, 7.041, 9.482], [8.363, 9.88, 10.483], [2.416, 1.887, 0.004], [5.91, 7.594, 10.705], [3.744, 9.776, 9.575], [10.234, 1.965, 10.188], [0.693, 8.544, 4.877], [10.735, 5.35, 4.029], [8.026, 1.616, 7.636], [7.71, 4.134, 9.493], [9.549, 9.416, 7.121]], "O": [[9.339, 3.042, 8.593], [4.128, 4.263, 6.579], [10.076, 9.067, 9.206], [2.668, 8.004, 5.016], [5.575, 6.747, 6.576], [7.492, 8.302, 9.571], [1.125, 3.573, 7.349], [2.779, 6.257, 7.711], [6.981, 8.025, 1.601], [0.35, 5.934, 9.114], [0.69, 4.324, 2.311], [4.346, 1.225, 0.523], [0.118, 7.883, 6.783], [4.81, 7.958, 8.929], [4.898, 0.087, 3.357], [9.96, 9.923, 5.077], [7.546, 7.004, 4.038], [6.278, 5.622, 9.868], [1.695, 10.552, 4.533], [6.018, 1.904, 6.031], [0.633, 2.594, 4.571], [8.025, 8.03, 6.911], [6.918, 10.845, 0.932], [2.951, 1.317, 6.408], [9.238, 3.914, 3.206], [1.96, 6.352, 1.496], [9.521, 2.302, 1.261], [6.366, 2.541, 8.62], [0.097, 0.457, 7.228], [3.622, 3.589, 1.46], [7.776, 10.643, 6.868], [9.486, 9.819, 1.364], [2.146, 8.462, 10.263], [4.518, 5.649, 3.898], [2.548, 9.584, 7.753], [6.938, 4.343, 5.278], [9.502, 5.068, 5.645], [4.647, 9.266, 0.572], [4.734, 8.404, 3.121], [3.944, 4.361, 9.611], [6.922, 3.084, 0.342], [0.721, 0.483, 10.633], [9.123, 4.829, 0.138], [6.703, 4.939, 2.061], [3.928, 3.003, 4.198], [7.389, 1.842, 3.601], [10.45, 0.794, 3.169], [8.482, 5.61, 8.144], [10.485, 7.365, 3.565], [5.572, 10.698, 8.878], [1.579, 9.354, 1.961], [4.699, 6.472, 1.165], [9.079, 2.069, 5.815], [1.892, 1.629, 2.14], [7.46, 9.942, 3.392], [5.198, 10.08, 6.114], [8.438, 0.842, 9.668], [1.865, 5.173, 4.723], [1.016, 3.421, 10.426], [10.18, 7.363, 0.45], [3.028, 1.004, 9.046]], "Sn": [[10.682, 0.903, 5.273], [5.946, 6.639, 2.892]]}}, "run_times": ["r²SCAN response to a field in our DFT code, 4 runs (101 atoms): 29 to 35 s each on one H100."]}